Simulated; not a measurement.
{"formula": "YNiRh2Ga4", "space_group": "R-3m", "property": "relaxed structure and formation energy", "method": {"name": "r²SCAN", "program": "dft", "known_error": "On alloys and other crystals with few anions or none in our tests, it missed measured formation enthalpies by 0.05 eV per atom and volumes by 1.5% on average. Its competing phases and elements may have used any of our builds. Put on one zero, their energies agreed within 0.13 meV per atom in nine of ten, but about one magnetic run in fifty ended in another state."}, "notes": ["A learned potential took the relaxation's first steps, and DFT finished it. No distortion of lower symmetry was looked for, except any that an order of spins or orbitals brings, so the crystal may be unstable against one.", "The hull is built from a list of measured and predicted phases of these elements, in the same method. Most of those were relaxed by a learned potential and then loosely by DFT, which in a few left the potential's cell as it was.", "In our tests the cohesive energies of 22 transition metals missed by 0.4 eV per atom on average, and a compound carries its elements' errors in proportion.", "The states at the Fermi level are averaged over about 0.1 eV.", "A label such as Ga1 counts that element's sites, in the structure's order.", "The formation energy is relative to hcp Y (ferromagnetic in r²SCAN, unlike the real metal; the moments lower that metal by about 40 meV per Y atom), ferromagnetic fcc Ni, fcc Rh and α-Ga.", "Our list of phases has no other structure of this formula, so none was compared."], "values": {"formation_energy_eV_per_atom": -0.657, "energy_above_hull_meV_per_atom": 82, "cohesive_energy_eV_per_atom": 4.53, "band_gap_eV": 0.0, "states_at_fermi_level_per_eV_per_atom": 0.47, "unenhanced_sommerfeld_coefficient_mJ_per_K2_per_mol_of_atoms": 1.11, "density_g_per_cm3": 8.22, "volume_Å3_per_atom": 15.96, "magnetic_order": "none", "dimensions_of_bonding": 3, "is_polar": false, "nearest_neighbours_Å": {"Ni–Ga": 2.52, "Rh–Ga": 2.53, "Y–Ga": 2.97}, "neighbours": {"Y": "8 Ga (6 at 2.97 and 2 at 3.39 Å)", "Ni": "8 Ga (2 at 2.52 and 6 at 2.55 Å) and 6 Rh at 2.92 Å", "Rh": "7 Ga (3 at 2.53, 1 at 2.54 and 3 at 2.55 Å) and 3 Ni at 2.92 Å", "Ga1": "4 Rh (3 at 2.53 and 1 at 2.54 Å), 3 Ni at 2.55 Å, 6 Ga (3 at 2.91 and 3 at 2.97 Å) and 1 Y at 3.39 Å", "Ga2": "1 Ni at 2.52 Å, 3 Rh at 2.55 Å, 3 Ga at 2.91 Å and 3 Y at 2.97 Å"}, "shortest_distances_of_other_pairs_Å": {"Y–Rh": 3.54}, "lowest_mixture_of_other_formulas": [{"formula": "Y2Rh3Ga5", "space_group": "Ibam", "share_of_atoms": 0.625, "formation_energy_eV_per_atom": -0.876, "structure_is_from": "OQMD"}, {"formula": "NiGa", "space_group": "P6/mmm", "share_of_atoms": 0.25, "formation_energy_eV_per_atom": -0.402, "structure_is_by_analogy": true}, {"formula": "RhGa", "space_group": "Pm-3m", "share_of_atoms": 0.125, "formation_energy_eV_per_atom": -0.727, "structure_is_from": "the Materials Project"}], "energy_above_that_mixture_meV_per_atom": 82}, "structure": {"cell": {"a": 4.157, "c": 25.593}, "sites": [["Y", "3a", 0, 0, 0], ["Ni", "3b", 0, 0, 0.5], ["Rh", "6c", 0, 0, 0.2317], ["Ga", "6c", 0, 0, 0.1325], ["Ga", "6c", 0, 0, 0.4017]], "relaxed_in": "r²SCAN", "before_relaxation": {"source": "a calculated one from the Alexandria database", "space_group": "R-3m", "cell": {"a": 4.214, "c": 25.571}, "sites": [["Y", "3a", 0, 0, 0], ["Ni", "3b", 0, 0, 0.5], ["Rh", "6c", 0, 0, 0.2336], ["Ga", "6c", 0, 0, 0.1326], ["Ga", "6c", 0, 0, 0.4005]]}}, "notes_on_the_results": {"notes": ["The NiGa in the mixture lies 41 meV per atom below a measured form, which is in space group Pm-3m (COD 1523760).", "No lower state came from starting with parallel or opposed spins."]}, "run_times": {"relaxation_and_ground_state": ["The learned potential PET-OMat, first guess at the structure, which DFT may not use (8 atoms): 10 s on 4 vCPUs (Intel Xeon).", "r²SCAN single point, 7 runs (8 atoms): from 9 s (338 k-points, light settings) to 17 s (722 k-points) on 4 vCPUs, summing to 86 s.", "r²SCAN single point, 2 runs (16 atoms, spin-polarised, light settings): 10 s (169 k-points) and 16 s (196 k-points) on 16 vCPUs (AMD EPYC).", "r²SCAN relaxation, 2 runs (8 atoms): 10 s (392 k-points, 5 steps) and 10 s (722 k-points, 4 steps) on 16 vCPUs (AMD EPYC).", "r²SCAN single point with band energies (8 atoms, 432 k-points, bands at 208 k-points): 9 s on 16 vCPUs (AMD EPYC).", "Together these used 21 vCPU-minutes."]}}